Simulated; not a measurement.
{"formula": "NaMo2O2(PO4)(P2O7)", "space_group": "P2_1/c", "property": "effective masses", "method": {"name": "r²SCAN+U without spin–orbit coupling or phonons, as the bare bands' conductivity masses, averaged over each edge's carriers at 300 K", "program": "The DFT code and BoltzTraP2 26.3.1"}, "notes": ["A carrier's mass is the harmonic mean over directions.", "The distance to the next band is the least at one k-point, among the states within 0.1 eV of the edge.", "A density-of-states mass is that of one band with both spins which would hold as many carriers.", "The moments are held in their order, which a real crystal may have lost at 300 K. Another order, even of nearly the same energy, can halve or double a heavy mass.", "Values are capped at 50 mₑ. A heavier mass is only rough, and the interpolation's noise can make it far too light.", "These masses can depend strongly on the U, and with the same U two codes differed by a quarter in one of our tests. Real carriers in such a crystal may hop as small polarons, which are left out.", "Coordinates of k are in the reciprocal axes of the conventional cell.", "The remaining notes are on the crystal's structure and ground state.", "The gap in r²SCAN+U may be too narrow, but a U on Mo or W can also open a gap in a crystal that is really a metal.", "r²SCAN+U can choose the wrong magnetic order, or give one to a crystal that really has none.", "A U can give moments to a compound with one d electron that really has none, as it does the metal SrVO₃, and VO₂, whose ions really pair."], "caution": "Some of these results are doubtful; see the notes after them.", "structure": {"cell": {"a": 6.389, "b": 22.419, "c": 8.621, "beta": 126.12}, "sites": [["Na", "4e", 0.0281, 0.1332, 0.207], ["Mo", "4e", 0.252, 0.7082, 0.0375], ["Mo", "4e", 0.4447, 0.0641, 0.7195], ["P", "4e", 0.0208, 0.099, 0.8008], ["P", "4e", 0.3605, 0.2035, 0.5878], ["P", "4e", 0.4677, 0.5823, 0.3455], ["O", "4e", 0.0553, 0.6602, 0.7897], ["O", "4e", 0.0644, 0.2068, 0.4573], ["O", "4e", 0.1319, 0.0581, 0.7256], ["O", "4e", 0.1891, 0.5667, 0.7014], ["O", "4e", 0.1805, 0.7236, 0.4418], ["O", "4e", 0.2439, 0.1113, 0.0238], ["O", "4e", 0.2745, 0.0633, 0.48], ["O", "4e", 0.3107, 0.6243, 0.1789], ["O", "4e", 0.3684, 0.5772, 0.4669], ["O", "4e", 0.4269, 0.1884, 0.4456], ["O", "4e", 0.4532, 0.1539, 0.7379], ["O", "4e", 0.4921, 0.0228, 0.2181], ["O", "4e", 0.4914, 0.238, 0.1889]], "relaxed_in": "r²SCAN+U (U = 2.7 eV on Mo)", "starting_structure": "a measured one from the Crystallography Open Database"}, "values": {"electron_mass_mₑ": 5.8, "electron_masses_by_direction_mₑ": {"along a": 2.1, "normal to the ab plane": 26, "along b": "over 50"}, "electron_density_of_states_mass_mₑ": 5.1, "effective_density_of_conduction_states_at_300_K_per_cm3": 2.9e+20, "conduction_bottom_at": "zone-boundary point k = (0.5, 0.5, −0.5)", "distance_to_the_next_conduction_band_of_its_spin_eV": 0.0, "distance_to_the_conduction_bottom_of_the_other_spin_eV": 0.12, "hole_mass_mₑ": 3.5, "hole_masses_by_direction_mₑ": {"at 5° from a": 1.4, "at 5° from the normal to the ab plane": 8.5, "along b": "over 50"}, "hole_density_of_states_mass_mₑ": 3.2, "effective_density_of_valence_states_at_300_K_per_cm3": 1.5e+20, "valence_top_at": "Γ", "distance_to_the_next_valence_band_of_its_spin_eV": 0.0, "distance_to_the_valence_top_of_the_other_spin_eV": 0.22}, "ground_state": {"method": "r²SCAN+U", "program": "dft", "energy_above_hull_meV_per_atom": 0, "magnetic_order": "ferrimagnetic"}, "notes_on_the_results": {"notes": ["Electrons, whose edge lies at the zone-boundary point k = (0.5, 0.5, −0.5): 2.08 mₑ along a, 26.0 normal to the ab plane and 2700 along b, with a harmonic mean of 5.79. Their density-of-states mass, that of one band with both spins which would hold as many carriers as all their valleys do, is 5.08 mₑ. Two bands of one spin meet at the edge, to within 5 meV. The other spin's edge lies about 0.12 eV higher.", "Holes, whose edge lies at Γ: 1.36 mₑ at 5° from a, 8.54 at 5° from the normal to the ab plane and 620 along b, with a harmonic mean of 3.52. Their density-of-states mass, that of one band with both spins which would hold as many carriers as all their valleys do, is 3.25 mₑ. Two bands of one spin meet at the edge, to within 5 meV. The other spin's edge lies about 0.22 eV lower.", "HSE06 puts the conduction bottom at zone-boundary point k = (0.5, 0, 0), so the electrons' masses may differ from these.", "The remaining notes are on the crystal's structure and ground state.", "Its opposed Mo moments are equal, as in an antiferromagnet, and it counts as ferrimagnetic only because no symmetry relates their sites."], "on_the_method": {"known_error": "We have no test on magnets or on bands as narrow as its electrons' and holes', whose masses depend strongly on the functional and the U, and whose real carriers often hop as small polarons."}}, "run_times": {"this_property": ["r²SCAN+U single point with band energies, 7 runs (76 atoms, 40 k-points, spin-polarised): from 52 s (bands at 2 k-points) to 19 min (bands at 160 k-points) on 16 vCPUs, summing to 43 min.", "BoltzTraP2, band interpolation and Boltzmann transport (76 atoms, 24 bands, 149 irreducible k-points): 5 s on 4 vCPUs (Intel Xeon).", "Together these used 12 vCPU-hours."]}}